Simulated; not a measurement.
{"material": "amorphous SiO₂/largely crystalline HfO₂ with an oxide layer of 75% Ti and 25% Pr", "family": "dipole layers between amorphous silica and largely crystalline hafnia", "design": {"dopant": "Ti", "codopant": "Pr", "share": 25}, "added_cations_1e14_per_cm2": {"Pr": 1.81, "Ti": 5.44}, "method": "Learned potentials made this structure. NEP89 quenched the two films, and PET-MAD relaxed them, and then, with every mass set to 25 u, melted the middle of the stack at 5000 K, held it at 3200 K for 4.5 ps, cooled it to 1400 K in 9 ps and then to 100 K, and relaxed it. r²SCAN in our DFT code at 500 eV (PAW, Γ point, dipole correction) then relaxed it for up to 12 steps, towards 0.12 eV/Å. Atoms tagged 0 stayed where the potentials put them, and those tagged 2 moved as one body. The undoped stacks' and crystalline oxides' values were calculated beforehand in our DFT code, with the same PAW files. A threshold shift is the vacuum step of a blank, which is the same stack with a layer of HfO₂, less this stack's. The learned potential is poor for open 4f shells, so it melted La in place of Pr, and only the DFT relaxation tells the two apart. There Pr is trivalent, with its 4f electrons held in the core, so their levels are left out of the gap.", "check_against_measurements": "This method missed its check: for six elements, differences between mean shifts were 0.32 V off, where 0.25 was allowed and predicting no change gives 0.44. That supports a large change's direction, and not its size. The other quantities are unchecked. No measured shift was compared for Pr. Measured with Ti alone, in other stacks: about +0.25 V for 1 nm of its oxide (Maeng et al., Applied Physics Letters 96, 082905, 2010).", "limits": "There is no silicon channel, gate metal or fixed charge, and the layer was put at the interface by hand. The potentials have no explicit long-range electrostatics. PET-MAD's energies favour large dipoles more than r²SCAN's do, so it probably exaggerates differences between layers. The slab's free faces can set its gap. The melt's height is fixed by an assumed volume for each oxide, which the added thickness mostly repeats.", "note": "This is one small glass. Its step scatters from glass to glass by 0.6 to 1.2 V, depending on the layer, so only the mean of many is a prediction. A state's shares are as our DFT code divides it among the atoms, and another division would give other shares.", "caution": "Some of these results are doubtful; see the notes after them.", "zero_of_the_shifts": "The blank only adds HfO₂ to HfO₂, which should shift nothing, yet its vacuum step lies 0.26 ± 0.05 V from that of the stack with no layer, for an unknown cause. So the zero of these shifts is unsure by about that much, and those from the blank were mostly more negative than the measured ones. This layer's mean shift is negative from the blank and positive from the stack with no layer, so the calculation doesn't show which way it moves a threshold.", "threshold_shift_of_all_cells_V": {"mean": -0.144, "standard_error": 0.068, "cells": 127, "mean_from_the_stack_with_no_layer": 0.122}, "r2SCAN": {"vacuum_step_hafnia_less_silica_eV": -2.246, "slab_gap_eV": 2.944, "highest_filled_state_shares": {"O": 0.95, "Si": 0.01, "Hf": 0.03, "Ti": 0.01, "Pr": 0.0}, "lowest_empty_state_shares": {"O": 0.2, "Si": 0.0, "Hf": 0.03, "Ti": 0.76, "Pr": 0.0}, "threshold_shift_V": 1.101, "largest_force_left_eV_per_angstrom": 0.513, "dopants": {"Pr": {"effective_coordination_number": 4.61, "oxygen_bond_angstrom": 2.38, "share_of_its_oxygens_on_Si": 0.67, "share_of_its_oxygens_on_Hf": 0.33}, "Ti": {"effective_coordination_number": 4.44, "oxygen_bond_angstrom": 1.876, "share_of_its_oxygens_on_Si": 0.35, "share_of_its_oxygens_on_Hf": 0.58}}, "Si_O_Si_bridges": 40, "oxygens_on_one_Si": 16, "O_O_bonds": 0}, "structure_from_the_learned_potentials": {"cell_angstrom": [10.5, 10.5, 29.0], "elements": "O O O O O O O O O Si O O Si Si O Si Si Si O O O O O O O Si O O O O O Si O O O O O O O O O O Si Si Si O Si O O O Si O O O Si Si O O Si Si Si O Si O Si Si O O Si O Si Si O Hf O O Hf Hf Hf O O Hf Hf O O O O Hf O O O O Hf Hf Hf Hf Hf O O O O Hf Hf O O O Hf O Hf O O O Hf Hf O O Hf O O Hf O Hf O O O Hf Hf O O O O O O Hf O O O O O O O O O O O Ti Ti O O O Ti O O O Ti O O O Pr O O O Pr O O Ti Ti", "tags": "01101110110101000101001000100111001000011100110111111101000100000100111121112212122111121122111111222112222212221121222222121221111122122212111111111111111111111111111", "positions_angstrom": [[2.528, 2.356, 7.822], [2.563, 8.175, 10.878], [0.431, 0.035, 10.471], [9.384, 2.866, 5.549], [1.943, 1.138, 12.425], [9.789, 4.465, 12.259], [8.77, 7.238, 14.894], [5.701, 1.542, 8.207], [4.508, 4.32, 12.826], [1.481, 7.439, 9.978], [9.777, 0.232, 5.819], [1.095, 6.025, 10.731], [1.121, 2.605, 8.596], [8.781, 7.559, 16.492], [4.651, 5.591, 5.279], [5.046, 5.304, 8.434], [5.757, 1.38, 6.594], [9.839, 9.572, 9.817], [10.267, 6.33, 7.635], [9.198, 1.771, 11.732], [6.161, 8.542, 7.937], [0.676, 4.146, 8.439], [2.99, 0.206, 10.254], [8.3, 8.687, 6.267], [2.06, 7.514, 8.42], [2.782, 2.344, 6.203], [4.481, 1.809, 13.351], [6.246, 7.569, 5.494], [6.214, 5.723, 7.402], [9.486, 6.932, 12.19], [10.491, 8.111, 9.995], [10.068, 5.698, 11.245], [2.756, 3.814, 5.515], [6.211, 10.37, 6.12], [7.283, 1.84, 10.079], [10.495, 1.789, 7.754], [9.468, 9.701, 8.273], [2.093, 6.323, 6.11], [4.251, 1.66, 5.981], [4.953, 9.125, 10.069], [1.375, 2.347, 10.147], [6.868, 7.415, 10.57], [6.706, 8.83, 6.44], [8.045, 3.649, 6.136], [3.653, 9.393, 10.949], [4.931, 2.361, 10.894], [3.29, 5.213, 6.098], [3.946, 9.55, 12.505], [7.671, 8.732, 16.81], [4.786, 6.618, 9.311], [5.235, 2.916, 12.403], [5.694, 4.011, 9.183], [8.459, 9.947, 10.555], [7.077, 0.475, 12.463], [1.117, 7.121, 7.149], [7.976, 0.861, 11.164], [1.428, 1.684, 5.554], [7.371, 4.934, 5.307], [9.78, 4.975, 8.401], [1.693, 0.937, 10.863], [6.162, 5.963, 5.796], [6.855, 2.518, 6.159], [9.676, 9.382, 6.702], [8.59, 4.231, 7.575], [10.389, 1.69, 6.123], [5.824, 7.912, 9.452], [3.717, 4.89, 7.628], [0.492, 8.458, 6.457], [2.899, 1.554, 13.665], [9.233, 5.338, 9.884], [5.864, 2.437, 9.552], [7.584, 10.085, 13.746], [3.597, 9.178, 23.721], [10.453, 9.949, 17.972], [1.979, 0.641, 17.799], [3.982, 2.61, 18.906], [1.848, 2.777, 23.29], [1.848, 8.026, 23.288], [0.383, 4.316, 17.824], [7.1, 6.737, 23.657], [9.183, 2.537, 14.419], [3.597, 5.362, 22.19], [5.348, 8.025, 23.289], [5.39, 10.306, 18.122], [6.84, 3.245, 12.591], [4.802, 6.743, 14.059], [7.155, 5.644, 20.125], [0.101, 0.112, 22.19], [0.137, 0.783, 19.79], [9.422, 3.662, 19.048], [0.096, 3.928, 23.714], [5.347, 9.492, 21.901], [1.985, 6.956, 19.585], [5.416, 1.348, 19.574], [5.382, 6.621, 19.624], [3.582, 4.356, 17.995], [6.731, 4.676, 16.543], [3.862, 7.993, 19.391], [0.099, 6.738, 23.657], [3.599, 1.488, 23.663], [1.848, 4.241, 21.899], [3.353, 9.505, 18.183], [1.449, 1.798, 15.987], [8.85, 9.496, 21.897], [1.85, 1.515, 21.709], [8.851, 6.767, 21.703], [8.848, 2.775, 23.283], [0.099, 9.18, 23.715], [8.624, 1.986, 19.564], [7.095, 3.926, 23.71], [5.345, 1.513, 21.703], [7.099, 1.486, 23.654], [8.661, 6.864, 19.516], [1.999, 1.739, 19.594], [5.348, 6.764, 21.705], [4.72, 4.2, 16.091], [5.346, 2.776, 23.284], [8.847, 4.245, 21.896], [8.854, 1.516, 21.701], [0.097, 5.361, 22.188], [1.85, 6.763, 21.705], [7.098, 0.11, 22.188], [7.536, 2.902, 16.654], [3.598, 3.929, 23.716], [6.895, 5.222, 14.753], [7.097, 5.362, 22.188], [3.598, 0.111, 22.194], [2.171, 3.421, 16.933], [1.632, 3.627, 19.326], [6.753, 8.043, 19.293], [0.069, 6.131, 19.749], [3.594, 5.503, 20.032], [1.851, 9.49, 21.897], [8.849, 8.028, 23.285], [7.136, 0.214, 20.089], [3.598, 6.736, 23.66], [0.098, 1.487, 23.66], [5.346, 4.243, 21.894], [3.527, 0.329, 20.063], [7.098, 9.178, 23.714], [6.8, 2.718, 19.456], [10.264, 8.142, 16.893], [1.48, 8.797, 18.931], [6.578, 8.825, 13.858], [9.065, 8.818, 19.105], [9.936, 7.96, 13.679], [4.198, 5.115, 14.486], [1.054, 7.848, 14.405], [2.16, 5.942, 17.871], [10.396, 0.382, 16.148], [1.492, 6.854, 15.992], [2.136, 2.792, 14.366], [8.274, 6.285, 17.465], [2.962, 8.413, 16.601], [8.726, 1.665, 15.982], [0.195, 5.671, 16.299], [5.38, 5.489, 18.009], [8.589, 0.643, 17.974], [6.839, 6.714, 12.803], [9.122, 9.558, 13.443], [7.593, 0.486, 15.095], [10.277, 2.768, 16.726], [4.256, 8.991, 14.554], [2.613, 5.758, 15.094], [2.797, 0.472, 14.908], [8.7, 3.108, 12.822], [7.286, 9.576, 18.407]]}, "structure_after_r2SCAN": {"cell_angstrom": [10.5, 10.5, 29.0], "elements": "O O O O O O O O O Si O O Si Si O Si Si Si O O O O O O O Si O O O O O Si O O O O O O O O O O Si Si Si O Si O O O Si O O O Si Si O O Si Si Si O Si O Si Si O O Si O Si Si O Hf O O Hf Hf Hf O O Hf Hf O O O O Hf O O O O Hf Hf Hf Hf Hf O O O O Hf Hf O O O Hf O Hf O O O Hf Hf O O Hf O O Hf O Hf O O O Hf Hf O O O O O O Hf O O O O O O O O O O O Ti Ti O O O Ti O O O Ti O O O Pr O O O Pr O O Ti Ti", "tags": "01101110110101000101001000100111001000011100110111111101000100000100111121112212122111121122111111222112222212221121222222121221111122122212111111111111111111111111111", "positions_angstrom": [[2.528, 2.356, 7.822], [2.537, 8.229, 10.862], [0.419, 0.031, 10.517], [9.384, 2.866, 5.549], [1.956, 1.254, 12.406], [9.913, 4.362, 12.215], [8.424, 7.218, 14.737], [5.701, 1.542, 8.207], [4.824, 4.387, 12.856], [1.474, 7.451, 9.975], [9.777, 0.232, 5.819], [1.099, 6.042, 10.756], [1.121, 2.605, 8.596], [8.386, 7.694, 16.306], [4.651, 5.591, 5.279], [5.046, 5.304, 8.434], [5.757, 1.38, 6.594], [9.843, 9.575, 9.814], [10.267, 6.33, 7.635], [9.213, 1.643, 11.831], [6.161, 8.542, 7.937], [0.676, 4.146, 8.439], [2.934, 0.283, 10.167], [8.3, 8.687, 6.267], [2.06, 7.514, 8.42], [2.782, 2.344, 6.203], [4.526, 1.893, 13.409], [6.246, 7.569, 5.494], [6.214, 5.723, 7.402], [9.381, 6.813, 12.187], [10.48, 8.109, 10.009], [10.083, 5.643, 11.235], [2.756, 3.814, 5.515], [6.211, 10.37, 6.12], [7.395, 1.912, 10.012], [10.495, 1.789, 7.754], [9.468, 9.701, 8.273], [2.093, 6.323, 6.11], [4.251, 1.66, 5.981], [4.888, 9.166, 10.004], [1.307, 2.383, 10.159], [6.819, 7.517, 10.578], [6.706, 8.83, 6.44], [8.045, 3.649, 6.136], [3.596, 9.478, 10.876], [5.104, 2.384, 10.958], [3.29, 5.213, 6.098], [3.861, 9.746, 12.415], [7.235, 8.853, 16.598], [4.786, 6.618, 9.318], [5.417, 2.904, 12.48], [5.7, 4.021, 9.19], [8.444, 9.953, 10.513], [6.917, 0.461, 12.274], [1.117, 7.121, 7.149], [7.963, 0.868, 11.104], [1.428, 1.684, 5.554], [7.371, 4.934, 5.307], [9.78, 4.975, 8.401], [1.663, 0.983, 10.862], [6.162, 5.963, 5.796], [6.855, 2.518, 6.159], [9.676, 9.382, 6.702], [8.59, 4.231, 7.575], [10.389, 1.69, 6.123], [5.775, 7.948, 9.43], [3.717, 4.89, 7.628], [0.492, 8.458, 6.457], [2.918, 1.702, 13.651], [9.232, 5.315, 9.89], [5.925, 2.455, 9.54], [7.363, 10.115, 13.595], [3.189, 9.599, 23.485], [10.108, 10.133, 17.768], [1.605, 0.867, 17.59], [3.497, 3.005, 18.776], [1.44, 3.198, 23.055], [1.44, 8.447, 23.053], [-0.105, 4.527, 17.708], [6.691, 7.158, 23.422], [9.687, 2.57, 14.493], [3.189, 5.783, 21.955], [4.94, 8.446, 23.054], [4.987, 10.609, 17.89], [7.043, 3.156, 12.756], [4.38, 6.839, 13.621], [6.719, 5.968, 19.902], [-0.307, 0.534, 21.954], [-0.329, 1.065, 19.582], [8.762, 4.098, 18.809], [-0.313, 4.349, 23.479], [4.938, 9.914, 21.666], [1.595, 7.254, 19.392], [4.974, 1.7, 19.26], [4.936, 6.949, 19.402], [3.202, 4.632, 17.566], [6.382, 4.64, 16.766], [3.452, 8.329, 19.194], [-0.31, 7.159, 23.421], [3.191, 1.909, 23.428], [1.44, 4.663, 21.663], [2.97, 9.805, 17.938], [1.083, 2.021, 15.701], [8.442, 9.918, 21.662], [1.442, 1.936, 21.473], [8.443, 7.188, 21.467], [8.44, 3.196, 23.048], [-0.309, 9.601, 23.479], [8.252, 2.254, 19.183], [6.687, 4.347, 23.474], [4.936, 1.934, 21.467], [6.691, 1.908, 23.418], [8.273, 7.134, 19.323], [1.558, 2.055, 19.314], [4.94, 7.186, 21.47], [4.561, 3.948, 16.205], [4.938, 3.197, 23.048], [8.439, 4.666, 21.66], [8.445, 1.938, 21.466], [-0.311, 5.782, 21.953], [1.442, 7.185, 21.47], [6.69, 0.531, 21.952], [7.516, 3.158, 16.173], [3.19, 4.35, 23.481], [6.14, 5.56, 15.022], [6.689, 5.783, 21.953], [3.19, 0.532, 21.959], [1.705, 3.591, 16.782], [0.994, 3.892, 19.25], [6.336, 8.378, 19.135], [-0.334, 6.422, 19.631], [3.178, 5.878, 19.854], [1.443, 9.911, 21.661], [8.441, 8.449, 23.05], [6.752, 0.692, 19.82], [3.19, 7.158, 23.425], [-0.31, 1.908, 23.425], [4.937, 4.664, 21.659], [3.135, 0.67, 19.821], [6.69, 9.599, 23.478], [6.366, 2.991, 18.684], [9.853, 8.304, 16.679], [1.093, 9.072, 18.723], [6.278, 8.943, 13.84], [8.642, 9.085, 18.878], [9.76, 7.891, 13.633], [4.371, 5.261, 14.449], [0.957, 7.8, 14.247], [1.666, 6.141, 17.75], [10.142, 0.435, 15.934], [1.361, 6.842, 15.849], [2.182, 3.002, 14.265], [7.97, 6.447, 17.328], [2.643, 8.567, 16.461], [8.56, 1.729, 15.86], [0.003, 5.704, 15.974], [4.961, 5.812, 17.802], [8.185, 0.804, 17.658], [6.624, 6.895, 12.734], [8.848, 9.426, 13.318], [7.508, 0.668, 14.808], [9.967, 2.676, 17.046], [3.916, 9.01, 14.431], [2.823, 5.816, 15.491], [2.648, 0.629, 14.882], [8.904, 3.019, 12.901], [6.888, 9.804, 18.155]]}, "notes_on_the_results": {"known_limit": "Where our DFT code holds a lanthanide's 4f shell in the core, it uses pslibrary's PAW files with an added f projector. That projector was set by agreement with VASP, so a repeat in VASP isn't wholly independent. "}, "run_times": ["melt and quench of 2 cells with the learned potential PET-MAD, 64 runs (167 atoms): 2,218 to 6,392 s each on 4 vCPUs (AMD EPYC, Intel Xeon).", "r²SCAN relaxation in our DFT code, 128 runs (167 atoms): 130 to 1,013 s each on 16 vCPUs (AMD EPYC, Intel Xeon).", "HSE06 single point in our DFT code, 4 runs (167 atoms): 500 to 757 s each on 16 vCPUs (AMD EPYC)."]}